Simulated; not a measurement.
{"formula": "La6Ge3TeS2", "space_group": "C2/m", "property": "optical response and colour of a metal", "method": {"name": "r²SCAN+rVV10", "program": "dft", "known_error": "In our tests on 21 metals, its reflectance near 633 nm missed the measured one by 4 percentage points in the median, but by 19 to 28 in copper, TiN and AuAl₂, and in an earlier test by 38 in VN."}, "notes": ["The spectrum is that of independent particles, without local fields or spin–orbit coupling. The free electrons' damping isn't calculated, but taken as 0.1 eV. The transitions between bands are smeared by 0.1 eV, and their lifetimes, which would smooth peaks and dips, are left out.", "A reflectance is a flat surface's at normal incidence, and the colour is that of its mirror reflection in daylight. They and ε are means over polarisations. The film is free-standing and has that mean ε, and the sunlight is AM1.5G. The sphere is far smaller than the wavelength, and a value for a range is a mean over photon energy. The dip is the lowest clear local minimum from 390 to 750 nm, and its place is only rough.", "r²SCAN+rVV10 misplaces the f levels of La, so the transitions from or to them are unreliable."], "caution": "Some of these results are doubtful; see the notes after them.", "values": {"unscreened_plasma_energy_of_free_electrons_eV": null, "polarisation_of_plasmon_and_onset": "none, as they are those of the mean ε", "lowest_plasmon_eV": null, "interband_onset_eV": null, "reflectance_percent": {"450 nm": 34, "550 nm": 30, "633 nm": 32, "650 nm": 33}, "permittivity_at_633_nm": {"ε1": 4.9, "ε2": 7.9}, "dip_in_reflectance": {"wavelength_nm": 550, "reflectance_percent": 30}, "interband_ε2": {"0.5 eV": 21, "0.75 eV": 16, "1 eV": 14, "1.25 eV": 12, "1.5 eV": 11, "2 eV": 7.7, "3 eV": 8.4, "5 eV": 8.1}, "colour_CIELAB": {"L*": 62, "a*": 2, "b*": -4, "C*": 5}, "sunlight_absorbed_by_an_opaque_piece_percent": 63, "daylight_through_a_10_nm_film_percent": 48, "width_of_hyperbolic_range_eV": 0.0, "absorption_of_a_small_sphere_in_water_um2_per_um3": {"400 to 700 nm": 14, "700 to 1350 nm": 7.5}, "mean_interband_ε2_from_800_to_2500_nm": 14}, "structure": {"cell": {"a": 19.066, "b": 4.377, "c": 8.774, "beta": 103.06}, "sites": [["La", "4i", 0.1666, 0, 0.0844], ["La", "4i", 0.1735, 0, 0.5858], ["La", "4i", 0.4988, 0, 0.2329], ["Ge", "2a", 0, 0, 0], ["Ge", "4i", 0.3351, 0, 0.6693], ["Te", "2c", 0, 0, 0.5], ["S", "4i", 0.3315, 0, 0.1641]], "relaxed_in": "r²SCAN+rVV10", "starting_structure": "a calculated one from the Alexandria database"}, "ground_state": {"method": "r²SCAN+rVV10", "program": "dft", "energy_above_hull_meV_per_atom": 49, "magnetic_order": "none"}, "notes_on_the_results": {"notes": ["In this method it is a semimetal, whose few free carriers depend on how the Fermi level is smeared. Their plasma energy comes out about 1.2 eV (1.3 at 43° from a, 1.2 along b and 1.0 at 30° from c), which is too rough to count as a value, and the plasmon gets none either.", "Up to 8 eV, the mean ε₂ of the transitions between bands has a local peak of 8.9 at 2.7 eV. It is already over 1 at 0.3 eV, the lowest energy that is looked at, so no onset is given.", "At 633 nm, depending on the polarisation, the reflectance runs from 30 to 35%, a contrast of 5 points.", "The absorption of a small sphere of it in water has no strong, clear peak between 0.5 and 5 eV, but rises to 42 μm² per μm³ by 5 eV. The sphere's plasmon needs ε₁ near −3.5 and a small ε₂.", "From 6.32 eV to 6.92 eV, ε₁ is negative for one polarisation and positive for another, and that is the widest of several such stretches. But to count as hyperbolic it has to be larger in size than ε₂ in both, and no such range is 0.05 eV wide. Within that stretch it comes nearest at 6.60 eV, where ε is −0.99 + 6.5i at 49° from c and 0.79 + 6.4i at 36° from a.", "The remaining notes are on the crystal's structure and ground state.", "The ground state's bands, in r²SCAN+rVV10, touch or overlap only slightly, and that functional can close a real gap."]}, "run_times": {"this_property": ["r²SCAN+rVV10 single point with independent-particle optics (12 atoms, 200 k-points, 100-point k-mesh for the optics, 238 bands, k·p interpolation between the k-points): 77 s on 16 vCPUs (Intel Xeon)."]}}